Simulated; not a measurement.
{"formula": "CuInS2", "space_group": "I-42d", "property": "sound speeds, the Debye temperature, and rough estimates of the thermal conductivity", "method": {"name": "Christoffel's equation for sound, starting from the crystal as relaxed in PBE", "program": "dft", "run_in": "PBE", "by_quantity": ["Debye temperature, longitudinal speed of sound, transverse speed of sound: PBE, from the elastic constants"], "in_general": "The elastic constants, from strained cells in the ground state's own method, give the speeds and the Debye temperature. Cahill's model gives the conductivity of a glass, and Slack's formula a rough one for the crystal, with no scattering calculated and the anharmonicity guessed from Poisson's ratio. In our test on 51 measured crystals, with r²SCAN's elastic constants, Slack's was typically off by a factor of 2.6, either way. The ground state's own program gives the stresses. Our own scripts fit the elastic constants to them, and apply the published formulas."}, "values": {"longitudinal_sound_speed_of_a_polycrystal_in_km/s": 4.63, "shear_sound_speed_of_a_polycrystal_in_km/s": 2.36, "Debye_mean_of_the_sound_speeds_in_km/s": 2.62, "highest_sound_speed_in_any_direction_in_km/s": 4.96, "lowest_sound_speed_in_any_direction_in_km/s": 1.82, "acoustic_impedance_of_a_polycrystal_in_MRayl": 21.4, "Debye_temperature_from_the_elastic_constants_in_K": 279, "least_lattice_thermal_conductivity_at_300_K_by_Cahill's_model_in_W/(m_K)": 0.62, "lattice_thermal_conductivity_at_300_K_by_Slack's_formula_in_W/(m_K)": null}, "structure": {"cell": {"a": 5.577, "c": 11.236}, "sites": [["Cu", "4a", 0, 0, 0], ["In", "4b", 0, 0, 0.5], ["S", "8d", 0.22, 0.25, 0.125]], "relaxed_in": "PBE", "starting_structure": "a measured one from the Crystallography Open Database"}, "notes_on_the_results": {"notes": ["Sound, from the elastic constants by the DFT code's PBE: in a polycrystal 4.63 km/s lengthwise and 2.36 in shear, from a bulk modulus of 64.6 GPa, a shear modulus of 25.8 GPa and a density of 4.61 g/cm³. Its acoustic impedance is 21.4 MRayl.", "The three waves' speeds in km/s are 4.28, 2.84 and 2.78 along a; 4.32, 2.84 and 2.84 along c. Over all directions they range from 1.82 to 4.96.", "Debye temperature: 279 K, from a mean speed of 2.62 km/s, which is over the single crystal's directions and weights the slowest waves most.", "Cahill's model gives 0.62 W/(m K) at 300 K for the conductivity that its lattice would have as a glass, which is roughly the least that it could have.", "In PBE it is a metal, whose electrons carry and scatter heat, so Slack's estimate is left out."]}, "run_times": {"this_calculation": ["PBE relaxation in a fixed cell for the elastic constants, 4 runs (8 atoms, 12×12×12 k-mesh): from 38 s to 77 s (both of those: 5 steps) on 16 vCPUs (AMD EPYC), summing to 3.9 min."]}}